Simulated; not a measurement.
{"series": "Exchange of NEt2 in SiH3(NEt2) with a co-reactant, in the gas", "what_changes": "the co-reactant", "about": "These values are gathered from the members' own records, and the series may have further members that aren't given here. A pair of members is compared in the methods that have both. The methods disagree on it if two put it in opposite orders, each by more than any stated margin, and it's otherwise too close to tell if one is within that margin. Signs are counted likewise. A percentage is null where the mean size is within the margin. Agreement between methods doesn't show that they're right.", "quantities": [{"quantity": "the reaction's enthalpy at 298 K, in kJ/mol", "methods_and_checks": ["Single points, in Gaussian bases, on PBE0-D3(BJ) structures, with shared vibrational and spin–orbit terms. CCSD(T) is in a triple-zeta basis, with MP2's correction to quadruple zeta. A member may never have been made. The check that follows covers only the members that are marked as within it. On 30 measured exchange enthalpies (nearly all the mean, per ligand, of replacing all of a centre's halides, methyls or hydrides with HF or water), ωB97M-V is off by a mean of 5 kJ/mol (11%), and passes the marks that were set beforehand."], "members": [{"member": "HF, which leaves F on the centre and gives H–NEt2", "ωB97M-V": -83.2, "PBE0-D3(BJ)": -77.1, "r²SCAN-D4": -87.3, "ωB97M(2)": -83.0, "CCSD(T)": -82.9}, {"member": "NH3, which leaves NH2 on the centre and gives H–NEt2", "ωB97M-V": -3.2, "PBE0-D3(BJ)": -2.5, "r²SCAN-D4": -4.6, "ωB97M(2)": -2.7, "CCSD(T)": -1.7}, {"member": "H2O, which leaves OH on the centre and gives H–NEt2", "ωB97M-V": -41.3, "PBE0-D3(BJ)": -37.8, "r²SCAN-D4": -44.7, "ωB97M(2)": -41.2, "CCSD(T)": -40.8}], "agreement": {"margin": 4.0, "all methods": {"on_each_member's_sign": {"agree": 2, "disagree": 0, "too_close_to_tell": 1}, "on_each_pair's_order": {"agree": 3, "disagree": 0}}, "PBE0-D3(BJ) against ωB97M-V": {"on_each_member's_sign": {"agree": 2, "disagree": 0, "too_close_to_tell": 1}, "on_each_pair's_order": {"agree": 3, "disagree": 0}, "mean_difference": 3.43, "mean_absolute_difference_as_percent_of_the_mean_size": 8.1, "mean_absolute_difference_in_changes_between_members_as_percent_of_their_mean_size": 6.8}, "r²SCAN-D4 against ωB97M-V": {"on_each_member's_sign": {"agree": 2, "disagree": 0, "too_close_to_tell": 1}, "on_each_pair's_order": {"agree": 3, "disagree": 0}, "mean_difference": -2.97, "mean_absolute_difference_as_percent_of_the_mean_size": 7.0, "mean_absolute_difference_in_changes_between_members_as_percent_of_their_mean_size": 3.4}, "ωB97M(2) against ωB97M-V": {"on_each_member's_sign": {"agree": 2, "disagree": 0, "too_close_to_tell": 1}, "on_each_pair's_order": {"agree": 3, "disagree": 0}, "mean_difference": 0.267, "mean_absolute_difference_as_percent_of_the_mean_size": 0.6, "mean_absolute_difference_in_changes_between_members_as_percent_of_their_mean_size": 0.5}, "CCSD(T) against ωB97M-V": {"on_each_member's_sign": {"agree": 2, "disagree": 0, "too_close_to_tell": 1}, "on_each_pair's_order": {"agree": 3, "disagree": 0}, "mean_difference": 0.767, "mean_absolute_difference_as_percent_of_the_mean_size": 1.8, "mean_absolute_difference_in_changes_between_members_as_percent_of_their_mean_size": 1.5}}}, {"quantity": "the saddle point's enthalpy over the separate reactants at 298 K, in kJ/mol", "methods_and_checks": ["Single points, in Gaussian bases, on PBE0-D3(BJ) structures, with shared vibrational and spin–orbit terms. CCSD(T) is in a triple-zeta basis, with MP2's correction to quadruple zeta. A member may never have been made. The check that follows covers only the members that are marked as within it. A check on 9 measured activation energies (of β-hydride elimination from alkyls of B, Al and Ga, and of the decay of SiH4, Si2H6 and GeH4) missed its marks, as only 5 gave a saddle in PBE0. With ωB97M-V added for such saddles, 9 of the same cases give one, and ωB97M-V is off by a mean of 10 kJ/mol (6.3%), and most on Si2H6, whose saddle lies under its products. Its changes between like molecules are 83% off, and too few are clear for a verdict. Any complex of the two reactants isn't calculated here. Where a Lewis acid meets a base such as NH3 or H2O, the barrier from their complex can be higher by 100 kJ/mol or more."], "members": [{"member": "HF, which leaves F on the centre and gives H–NEt2", "ωB97M-V": 3.6, "PBE0-D3(BJ)": 1.1, "r²SCAN-D4": -6.0, "ωB97M(2)": 6.6, "CCSD(T)": 12.2}, {"member": "NH3, which leaves NH2 on the centre and gives H–NEt2", "ωB97M-V": 105.4, "PBE0-D3(BJ)": 90.8, "r²SCAN-D4": 90.2, "ωB97M(2)": 108.6, "CCSD(T)": 108.7}, {"member": "H2O, which leaves OH on the centre and gives H–NEt2", "ωB97M-V": 62.5, "PBE0-D3(BJ)": 55.4, "r²SCAN-D4": 49.9, "ωB97M(2)": 65.8, "CCSD(T)": 67.9}], "agreement": {"margin": 4.0, "all methods": {"on_each_member's_sign": {"agree": 2, "disagree": 1}, "on_each_pair's_order": {"agree": 3, "disagree": 0}}, "PBE0-D3(BJ) against ωB97M-V": {"on_each_member's_sign": {"agree": 2, "disagree": 0, "too_close_to_tell": 1}, "on_each_pair's_order": {"agree": 3, "disagree": 0}, "mean_difference": -8.07, "mean_absolute_difference_as_percent_of_the_mean_size": 14.1, "mean_absolute_difference_in_changes_between_members_as_percent_of_their_mean_size": 11.9}, "r²SCAN-D4 against ωB97M-V": {"on_each_member's_sign": {"agree": 2, "disagree": 0, "too_close_to_tell": 1}, "on_each_pair's_order": {"agree": 3, "disagree": 0}, "mean_difference": -12.5, "mean_absolute_difference_as_percent_of_the_mean_size": 21.8, "mean_absolute_difference_in_changes_between_members_as_percent_of_their_mean_size": 5.5}, "ωB97M(2) against ωB97M-V": {"on_each_member's_sign": {"agree": 2, "disagree": 0, "too_close_to_tell": 1}, "on_each_pair's_order": {"agree": 3, "disagree": 0}, "mean_difference": 3.17, "mean_absolute_difference_as_percent_of_the_mean_size": 5.5, "mean_absolute_difference_in_changes_between_members_as_percent_of_their_mean_size": 0.3}, "CCSD(T) against ωB97M-V": {"on_each_member's_sign": {"agree": 2, "disagree": 0, "too_close_to_tell": 1}, "on_each_pair's_order": {"agree": 3, "disagree": 0}, "mean_difference": 5.77, "mean_absolute_difference_as_percent_of_the_mean_size": 10.1, "mean_absolute_difference_in_changes_between_members_as_percent_of_their_mean_size": 5.2}}}]}